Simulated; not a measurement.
{"formula": "FeSb3(PO4)6", "space_group": "R3", "property": "electronic permittivity and Born charges", "method": {"name": "HSE06 perturbation theory, with the ions held, on the structure from r²SCAN+U (U = 2.5 eV on Fe), in its magnetic order", "program": "dft", "known_error": "In our tests of HSE06 on 15 magnetic insulators, beside four in which it gave no value or didn't finish, the electronic permittivity was typically 6% from the measured one, and no crystal's mean error was much over 10%, except in two compounds of Eu, whose values were 20 and 51% too high."}, "notes": ["The indices and the reflectance, at normal incidence, hold well below the gap and above the vibrations, and the polarisability is by Clausius and Mossotti's relation. A single permittivity is a mean over directions, and the single index and the reflectance follow from the mean electronic permittivity. The principal indices are listed lowest first, and the birefringence is their spread.", "Tensors have x along a and y in the plane of a and b, and a Born tensor is that of the atom at its site's listed position, with a row for each direction of the field. An element's sites are numbered in the structure's order.", "The structure's stability wasn't tested in HSE06.", "The values leave out spin–orbit coupling.", "The remaining notes are on the crystal's structure and ground state.", "In our tests on oxides, the gap in r²SCAN with a U missed measured ones by 0.5 eV on average, and was about as often too wide as too narrow.", "r²SCAN+U can choose the wrong magnetic order, or give one to a crystal that really has none."], "caution": "The crystal's structure or ground state is in some doubt; see the notes after the results.", "values": {"electronic_permittivity": 2.77, "refractive_index": 1.66, "principal_refractive_indices": [1.655, 1.668, 1.668], "birefringence": 0.013, "reflectance_below_the_gap": 0.062, "electronic_polarisability_Å3_per_formula_unit": 39.4, "electronic_permittivity_tensor": [[2.78, 0, 0], [0, 2.78, 0], [0, 0, 2.74]], "born_charges_e": [{"site": "Fe", "mean": 4.0, "tensor": [[4.04, -0.48, 0], [0.48, 4.04, 0], [0, 0, 3.93]]}, {"site": "Sb1", "mean": 5.22, "tensor": [[5.18, -0.27, 0], [0.27, 5.18, 0], [0, 0, 5.29]]}, {"site": "Sb2", "mean": 5.22, "tensor": [[5.21, -0.41, 0], [0.41, 5.21, 0], [0, 0, 5.26]]}, {"site": "Sb3", "mean": 5.11, "tensor": [[5.16, -0.52, 0], [0.52, 5.16, 0], [0, 0, 5.01]]}, {"site": "P1", "mean": 3.99, "tensor": [[3.93, 0.33, 0.44], [-0.78, 4.13, -0.09], [0.46, 0.77, 3.91]]}, {"site": "P2", "mean": 3.98, "tensor": [[3.96, 0.39, 0.42], [-0.81, 4.05, -0.09], [0.5, 0.85, 3.94]]}, {"site": "O1", "mean": -1.86, "tensor": [[-1.5, 0.69, 0.32], [0.97, -2.71, -0.65], [0.57, -0.88, -1.35]]}, {"site": "O2", "mean": -1.71, "tensor": [[-1.44, 0.36, 0.45], [0.53, -1.72, -0.8], [0.54, -0.74, -1.97]]}, {"site": "O3", "mean": -1.85, "tensor": [[-1.28, 0.37, -0.61], [0.47, -1.84, 1.03], [-0.58, 0.72, -2.43]]}, {"site": "O4", "mean": -1.83, "tensor": [[-2.01, 0.98, -0.37], [1.08, -2.13, 0.55], [-0.6, 0.78, -1.35]]}, {"site": "O5", "mean": -1.83, "tensor": [[-1.34, -0.48, -0.6], [-0.45, -1.71, -1.01], [-0.45, -0.78, -2.44]]}, {"site": "O6", "mean": -1.77, "tensor": [[-2.06, -0.35, -0.96], [-0.16, -1.2, -0.1], [-0.93, -0.2, -2.05]]}, {"site": "O7", "mean": -1.81, "tensor": [[-2.91, 0.08, -0.79], [0.29, -1.11, 0.11], [-1.01, -0.01, -1.39]]}, {"site": "O8", "mean": -1.84, "tensor": [[-1.18, -0.58, -0.29], [-0.46, -2.98, -0.62], [-0.34, -0.93, -1.37]]}]}, "structure": {"cell": {"a": 8.322, "c": 22.278}, "sites": [["Fe", "3a", 0, 0, 0.0038], ["Sb", "3a", 0, 0, 0.2145], ["Sb", "3a", 0, 0, 0.5002], ["Sb", "3a", 0, 0, 0.7094], ["P", "9b", 0.0027, 0.2859, 0.1059], ["P", "9b", -0.002, 0.7128, 0.6087], ["O", "9b", 0.0808, 0.2189, 0.7601], ["O", "9b", 0.0805, 0.2206, 0.0576], ["O", "9b", -0.007, 0.8014, 0.5484], ["O", "9b", -0.0236, 0.8061, 0.2691], ["O", "9b", 0.1445, 0.46, 0.8337], ["O", "9b", 0.1991, 0.7534, 0.3251], ["O", "9b", 0.1898, 0.7521, 0.6222], ["O", "9b", 0.1297, 0.4972, 0.1153]], "relaxed_in": "r²SCAN+U (U = 2.5 eV on Fe)", "starting_structure": "a calculated one from the Materials Project"}, "ground_state": {"method": "r²SCAN+U", "program": "dft", "energy_above_hull_meV_per_atom": 0, "magnetic_order": "ferromagnetic", "kind_of_order_is_decided_in_this_method": false}, "notes_on_the_results": {"notes": ["The remaining notes are on the crystal's structure and ground state.", "The crystal's relaxation moved far from the starting structure.", "The magnetic order is undecided, since the lowest states are too close to rank with confidence. The spins lie 8.3 Å or more apart and hardly couple, so they would be paramagnetic at all but the lowest temperatures."]}, "run_times": {"this_property": ["HSE06 single point (34 atoms, 9 k-points, spin-polarised): 54 s on 16 vCPUs (AMD EPYC).", "HSE06 DFPT permittivity and Born charges with their ground state (34 atoms, 9 k-points, spin-polarised): 10 min on 32 vCPUs (AMD EPYC).", "Together these used 5.7 vCPU-hours."]}}